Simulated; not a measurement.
{"material": "amorphous SiO₂/largely crystalline HfO₂ with an oxide layer of 75% In and 25% Ge", "family": "dipole layers between amorphous silica and largely crystalline hafnia", "design": {"dopant": "Ge", "codopant": "In", "share": 75}, "added_cations_1e14_per_cm2": {"Ge": 1.81, "In": 5.44}, "method": "Learned potentials made this structure. NEP89 quenched the two films, and PET-MAD relaxed them, and then, with every mass set to 25 u, melted the middle of the stack at 5000 K, held it at 3200 K for 4.5 ps, cooled it to 1400 K in 9 ps and then to 100 K, and relaxed it. r²SCAN at 500 eV (PAW, Γ point, dipole correction) then relaxed it for up to 12 steps, towards 0.12 eV/Å. Atoms tagged 0 stayed where the potentials put them, and those tagged 2 moved as one body. The undoped stacks' and crystalline oxides' values were calculated beforehand in the DFT code, with the same PAW files. A threshold shift is the vacuum step of a blank, which is the same stack with a layer of HfO₂, less this stack's.", "check_against_measurements": "This method missed its check: for six elements, differences between mean shifts were 0.32 V off, where 0.25 was allowed and predicting no change gives 0.44. That supports a large change's direction, and not its size. The other quantities are unchecked. No measured shift was compared for Ge. No measured shift was compared for In.", "limits": "There is no silicon channel, gate metal or fixed charge, and the layer was put at the interface by hand. The potentials have no explicit long-range electrostatics. PET-MAD's energies favour large dipoles more than r²SCAN's do, so it probably exaggerates differences between layers. The slab's free faces can set its gap. The melt's height is fixed by an assumed volume for each oxide, which the added thickness mostly repeats.", "note": "This is one small glass. Its step scatters from glass to glass by 0.6 to 1.2 V, depending on the layer, so only the mean of many is a prediction. A state's shares are as the DFT code divides it among the atoms, and another division would give other shares.", "zero_of_the_shifts": "The blank only adds HfO₂ to HfO₂, which should shift nothing, yet its vacuum step lies 0.26 ± 0.05 V from that of the stack with no layer, for an unknown cause. So the zero of these shifts is unsure by about that much, and those from the blank were mostly more negative than the measured ones. This layer's mean shift is negative from the blank and positive from the stack with no layer, so the calculation doesn't show which way it moves a threshold.", "threshold_shift_of_all_cells_V": {"mean": -0.143, "standard_error": 0.076, "cells": 127, "mean_from_the_stack_with_no_layer": 0.118}, "r2SCAN": {"vacuum_step_hafnia_less_silica_eV": -0.934, "slab_gap_eV": 2.765, "highest_filled_state_shares": {"O": 0.93, "Si": 0.0, "Hf": 0.05, "In": 0.02, "Ge": 0.0}, "lowest_empty_state_shares": {"O": 0.56, "Si": 0.05, "Hf": 0.03, "In": 0.34, "Ge": 0.02}, "threshold_shift_V": -0.481, "largest_force_left_eV_per_angstrom": 0.089, "dopants": {"Ge": {"effective_coordination_number": 4.44, "oxygen_bond_angstrom": 1.8, "share_of_its_oxygens_on_Si": 0.0, "share_of_its_oxygens_on_Hf": 0.62}, "In": {"effective_coordination_number": 4.27, "oxygen_bond_angstrom": 2.078, "share_of_its_oxygens_on_Si": 0.38, "share_of_its_oxygens_on_Hf": 0.52}}, "Si_O_Si_bridges": 44, "oxygens_on_one_Si": 8, "O_O_bonds": 0}, "structure_from_the_learned_potentials": {"cell_angstrom": [10.5, 10.5, 29.0], "elements": "O O O O O Si Si O Si Si Si O Si Si O O O Si O Si Si O O Si Si Si O O O O O Si O O O O O O O O Si O O O Si O O O O O O O O Si O O O Si Si O Si Si Si O Si O Si O O O O O Hf O O O Hf O Hf O O O O O O O Hf O O O Hf Hf O O O O Hf O O O O O O Hf Hf O Hf O Hf O O Hf O O Hf Hf O O Hf O Hf O Hf O Hf O Hf O O Hf O Hf O O Hf O O O O O O O Hf Hf O O O In O O O Ge In O In In In O O O O In O Ge O", "tags": "101011000000111100101101001100010011001110100001010111001011010010110110211222221212112212212221212111111112222111222112211211122212121221211211111111111111111111111", "positions_angstrom": [[9.144, 5.691, 13.002], [6.463, 9.793, 5.236], [5.023, 2.096, 11.165], [7.145, 3.904, 5.617], [6.312, 6.683, 12.604], [9.428, 0.76, 9.02], [5.062, 9.721, 6.074], [4.737, 3.018, 6.16], [2.286, 0.317, 6.153], [1.471, 7.931, 7.422], [6.609, 5.971, 8.509], [3.157, 4.156, 7.89], [0.686, 3.152, 13.527], [8.815, 4.534, 11.937], [1.191, 8.095, 9.012], [7.02, 2.659, 19.498], [5.326, 6.929, 8.134], [5.747, 4.28, 6.351], [1.47, 8.806, 11.486], [3.699, 2.698, 7.35], [0.359, 8.669, 10.274], [4.518, 4.865, 11.852], [3.79, 0.089, 5.517], [2.878, 5.023, 11.932], [8.681, 3.822, 6.184], [6.807, 9.943, 8.503], [10.218, 10.148, 9.89], [2.522, 6.493, 12.509], [4.597, 8.189, 5.964], [6.177, 4.528, 7.902], [0.676, 4.201, 8.528], [3.946, 1.683, 10.031], [8.748, 3.639, 7.804], [8.982, 10.395, 5.297], [7.202, 4.278, 11.985], [6.518, 5.875, 10.115], [1.889, 9.407, 6.865], [8.011, 6.479, 7.788], [9.751, 2.183, 9.754], [7.795, 0.606, 9.1], [2.167, 3.99, 9.203], [4.516, 2.015, 8.568], [5.632, 10.166, 12.064], [9.978, 0.842, 7.513], [9.97, 1.032, 5.897], [5.452, 10.163, 7.613], [8.366, 7.775, 5.474], [2.521, 2.548, 9.978], [2.732, 6.909, 7.17], [9.684, 7.751, 10.848], [0.962, 0.732, 5.289], [4.066, 8.2, 11.23], [7.198, 1.636, 12.759], [2.752, 8.062, 12.177], [9.45, 2.54, 5.538], [2.49, 1.681, 7.027], [3.812, 0.058, 10.164], [7.912, 9.303, 5.815], [4.924, 9.502, 10.782], [6.162, 9.157, 9.769], [9.066, 6.73, 6.528], [6.064, 5.428, 11.622], [4.341, 6.862, 6.825], [4.889, 5.607, 5.92], [5.65, 1.265, 12.467], [9.337, 5.275, 5.847], [9.72, 3.701, 9.107], [4.622, 1.495, 13.648], [0.046, 7.358, 6.859], [2.356, 5.064, 10.385], [9.264, 4.63, 10.362], [7.828, 9.237, 7.448], [9.617, 9.483, 22.224], [6.935, 9.377, 19.818], [6.944, 5.722, 19.12], [0.23, 0.733, 21.945], [6.949, 7.733, 23.315], [5.797, 2.483, 23.754], [4.358, 2.481, 22.235], [2.989, 9.474, 23.697], [7.238, 5.263, 16.118], [0.545, 5.983, 23.76], [9.507, 2.537, 20.136], [5.798, 5.986, 23.754], [10.25, 6.27, 16.459], [5.091, 6.697, 15.665], [6.949, 4.234, 23.32], [2.988, 5.978, 23.708], [9.43, 9.438, 20.026], [0.231, 4.231, 21.948], [9.614, 2.483, 22.227], [0.16, 9.655, 18.359], [2.952, 0.731, 21.749], [5.478, 4.231, 21.939], [2.989, 2.474, 23.713], [2.569, 10.312, 15.629], [9.616, 5.983, 22.223], [2.492, 6.496, 16.044], [0.546, 2.48, 23.764], [0.405, 7.957, 14.437], [5.295, 2.477, 16.34], [4.102, 0.707, 18.144], [1.309, 7.473, 18.422], [5.415, 2.319, 18.231], [3.078, 4.179, 19.58], [6.683, 7.806, 17.877], [8.096, 7.693, 19.41], [5.479, 7.729, 21.929], [4.36, 5.979, 22.234], [2.955, 7.719, 21.749], [8.236, 2.487, 23.692], [2.906, 7.865, 19.652], [9.804, 9.89, 13.128], [9.224, 8.218, 17.743], [1.697, 7.728, 23.334], [1.696, 4.228, 23.34], [8.205, 4.233, 21.735], [5.122, 9.506, 16.215], [1.109, 9.926, 14.364], [8.205, 0.737, 21.735], [6.946, 0.734, 23.318], [4.191, 2.471, 20.057], [2.754, 0.777, 19.602], [8.236, 9.484, 23.685], [5.594, 6.106, 17.539], [9.422, 0.834, 18.226], [7.96, 0.695, 19.594], [2.953, 4.221, 21.756], [0.546, 9.481, 23.762], [4.362, 9.479, 22.226], [8.347, 7.87, 14.822], [1.698, 0.729, 23.336], [1.552, 4.594, 18.155], [0.233, 7.734, 21.94], [8.253, 4.314, 19.611], [5.798, 9.483, 23.748], [8.237, 5.987, 23.687], [4.182, 9.469, 20.042], [8.207, 7.731, 21.733], [3.663, 6.012, 20.148], [9.32, 6.03, 20.091], [5.476, 0.733, 21.933], [0.191, 2.479, 18.52], [5.48, 9.439, 18.27], [0.206, 3.715, 14.962], [6.636, 0.626, 18.066], [4.167, 7.646, 18.085], [9.11, 1.158, 12.582], [0.785, 1.516, 13.612], [1.362, 0.873, 18.053], [1.708, 2.608, 19.829], [1.36, 6.13, 17.256], [3.592, 8.199, 15.632], [1.951, 3.938, 12.805], [6.764, 6.549, 14.544], [4.399, 0.851, 15.54], [9.477, 7.76, 12.877], [1.657, 9.545, 19.771], [2.838, 8.836, 13.609], [9.279, 3.821, 17.854], [4.602, 4.364, 18.226], [9.13, 4.571, 15.914], [9.755, 3.234, 12.527], [9.735, 7.982, 15.929], [0.072, 9.579, 16.2]]}, "structure_after_r2SCAN": {"cell_angstrom": [10.5, 10.5, 29.0], "elements": "O O O O O Si Si O Si Si Si O Si Si O O O Si O Si Si O O Si Si Si O O O O O Si O O O O O O O O Si O O O Si O O O O O O O O Si O O O Si Si O Si Si Si O Si O Si O O O O O Hf O O O Hf O Hf O O O O O O O Hf O O O Hf Hf O O O O Hf O O O O O O Hf Hf O Hf O Hf O O Hf O O Hf Hf O O Hf O Hf O Hf O Hf O Hf O O Hf O Hf O O Hf O O O O O O O Hf Hf O O O In O O O Ge In O In In In O O O O In O Ge O", "tags": "101011000000111100101101001100010011001110100001010111001011010010110110211222221212112212212221212111111112222111222112211211122212121221211211111111111111111111111", "positions_angstrom": [[9.257, 6.024, 13.002], [6.463, 9.793, 5.236], [5.164, 2.292, 11.024], [7.145, 3.904, 5.617], [6.368, 7.004, 12.459], [9.41, 0.814, 9.006], [5.062, 9.721, 6.074], [4.737, 3.018, 6.16], [2.286, 0.317, 6.153], [1.471, 7.931, 7.422], [6.609, 5.971, 8.509], [3.157, 4.156, 7.89], [0.823, 3.508, 13.497], [8.891, 4.828, 11.962], [1.221, 8.114, 8.998], [7.383, 3.522, 19.192], [5.326, 6.929, 8.134], [5.747, 4.28, 6.351], [1.548, 8.99, 11.384], [3.699, 2.698, 7.35], [0.42, 8.783, 10.219], [4.585, 5.11, 11.824], [3.79, 0.089, 5.517], [2.957, 5.293, 11.85], [8.681, 3.822, 6.184], [6.807, 9.943, 8.503], [10.277, 10.243, 9.825], [2.546, 6.745, 12.426], [4.597, 8.189, 5.964], [6.177, 4.528, 7.902], [0.676, 4.201, 8.528], [3.982, 1.803, 10.053], [8.748, 3.639, 7.804], [8.982, 10.395, 5.297], [7.29, 4.573, 12.117], [6.591, 5.912, 10.095], [1.889, 9.407, 6.865], [8.011, 6.479, 7.788], [9.69, 2.242, 9.799], [7.789, 0.638, 9.064], [2.184, 4.067, 9.207], [4.516, 2.015, 8.568], [5.722, 10.394, 12.058], [9.978, 0.842, 7.513], [9.97, 1.032, 5.897], [5.452, 10.163, 7.613], [8.366, 7.775, 5.474], [2.553, 2.66, 10.022], [2.732, 6.909, 7.17], [9.736, 7.892, 10.814], [0.962, 0.732, 5.289], [4.16, 8.333, 11.192], [7.327, 1.878, 12.589], [2.832, 8.303, 12.12], [9.45, 2.54, 5.538], [2.49, 1.681, 7.027], [3.849, 0.194, 10.257], [7.912, 9.303, 5.815], [5.002, 9.656, 10.826], [6.202, 9.223, 9.804], [9.066, 6.73, 6.528], [6.128, 5.651, 11.629], [4.341, 6.862, 6.825], [4.889, 5.607, 5.92], [5.775, 1.523, 12.361], [9.337, 5.275, 5.847], [9.704, 3.769, 9.121], [4.727, 1.9, 13.478], [0.046, 7.358, 6.859], [2.427, 5.225, 10.299], [9.266, 4.748, 10.349], [7.828, 9.237, 7.448], [9.995, 10.342, 21.934], [7.311, 10.259, 19.562], [7.28, 6.56, 18.953], [0.608, 1.592, 21.654], [7.327, 8.591, 23.025], [6.175, 3.342, 23.464], [4.736, 3.34, 21.944], [3.367, 10.333, 23.407], [7.492, 5.92, 16.023], [0.923, 6.842, 23.47], [9.878, 3.362, 19.848], [6.176, 6.845, 23.464], [10.492, 6.951, 16.318], [5.402, 7.426, 15.505], [7.328, 5.092, 23.03], [3.366, 6.836, 23.418], [9.807, 10.292, 19.745], [0.609, 5.09, 21.658], [9.992, 3.342, 21.937], [0.5, 10.484, 18.066], [3.33, 1.59, 21.459], [5.856, 5.09, 21.648], [3.367, 3.332, 23.423], [2.865, 10.83, 15.426], [9.994, 6.842, 21.933], [2.781, 7.214, 15.82], [0.924, 3.339, 23.474], [0.617, 8.475, 14.301], [5.576, 3.276, 16.029], [4.436, 1.551, 17.828], [1.635, 8.28, 18.16], [5.77, 3.17, 17.925], [3.43, 5.009, 19.319], [7.012, 8.616, 17.688], [8.432, 8.526, 19.202], [5.857, 8.588, 21.639], [4.738, 6.838, 21.944], [3.333, 8.578, 21.458], [8.614, 3.345, 23.402], [3.24, 8.713, 19.371], [10.062, 10.302, 12.866], [9.532, 9.003, 17.529], [2.076, 8.587, 23.043], [2.074, 5.087, 23.05], [8.583, 5.092, 21.445], [5.503, 10.277, 15.987], [1.385, 10.44, 14.16], [8.583, 1.596, 21.445], [7.324, 1.592, 23.028], [4.556, 3.298, 19.76], [3.106, 1.613, 19.314], [8.614, 10.342, 23.395], [5.921, 6.922, 17.378], [9.777, 1.664, 17.92], [8.334, 1.57, 19.303], [3.331, 5.079, 21.466], [0.924, 10.339, 23.471], [4.74, 10.338, 21.936], [8.56, 8.391, 14.664], [2.076, 1.588, 23.046], [1.872, 5.384, 17.942], [0.611, 8.592, 21.649], [8.626, 5.16, 19.338], [6.176, 10.342, 23.457], [8.615, 6.846, 23.397], [4.536, 10.321, 19.754], [8.585, 8.59, 21.442], [4.044, 6.858, 19.839], [9.703, 6.879, 19.812], [5.854, 1.592, 21.642], [0.569, 3.314, 18.22], [5.863, 10.278, 18.016], [0.414, 4.137, 14.92], [6.987, 1.479, 17.793], [4.478, 8.509, 17.802], [9.242, 1.495, 12.32], [1.0, 1.907, 13.542], [1.722, 1.699, 17.747], [2.07, 3.418, 19.556], [1.645, 6.903, 17.032], [3.941, 8.917, 15.486], [2.063, 4.232, 12.726], [6.984, 7.041, 14.347], [4.605, 1.58, 15.453], [9.696, 8.157, 12.817], [2.011, 10.388, 19.466], [3.021, 9.229, 13.429], [9.621, 4.631, 17.613], [4.941, 5.17, 17.962], [9.392, 5.271, 15.653], [9.86, 3.561, 12.546], [9.958, 8.647, 15.766], [0.308, 10.268, 15.925]]}, "run_times": ["melt and quench of 2 cells with the learned potential PET-MAD, 64 runs (165 atoms): 2,403 to 6,592 s each on 4 vCPUs (AMD EPYC, Intel Xeon).", "r²SCAN relaxation, 128 runs (165 atoms): 144 to 1,420 s each on 16 vCPUs (AMD EPYC, Intel Xeon).", "HSE06 single point, 4 runs (165 atoms): 436 to 690 s each on 16 vCPUs (AMD EPYC, Intel Xeon)."]}